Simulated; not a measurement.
{"subject": "Diffusion of one Au adatom on bare TaC(100)", "series": ["Adatoms on bare TaC(100), in which the adatom changes", "Au adatoms on bare faces of compounds and semiconductors, in which the substrate changes"], "substrate": "The cell has Ta₃₆C₃₆ and one adatom, in 9.45 × 9.45 Å at 90°, and is 22.2 Å high. The slab was cut from the bulk crystal, with 4 atomic layers. The lowest 2 are held at the bulk's places. Its lattice constants are r²SCAN+rVV10's. The clean slab was relaxed in each semilocal method, also from one random shake, which found nothing lower by over 0.02 eV.", "method": {"r²SCAN+rVV10": "Plane-wave PAW in the DFT code, with a cutoff of 450 eV (the middle of a smooth one), 4 × 4 k-points shifted off Γ, Gaussian smearing of 0.15 eV extrapolated to zero, and a dipole correction. Sites and saddles were run without spin, unless a test of each found a lower magnetic state. Each site and saddle is converged to 0.03 eV/Å on DFT's own forces, and each saddle's DFT curvature along its path is negative or nearly zero, unless a doubt says otherwise. Forces had an SCF tolerance of 1e-6 eV an atom, which is looser than the default. Each energy had the default, and the program's search for lower electronic states.", "rev-vdW-DF2": "Converged in the same way in the same cell, with a cutoff of 420 eV. Its points began at r²SCAN+rVV10's, and it had no search of its own for other sites or paths.", "RPBE": "Converged in the same way in the same cell, with a cutoff of 420 eV. r²SCAN+rVV10's points didn't give its barriers, so it had a search of its own, from those paths.", "search": "The learned potential PET-MAD-S v1.6.0, corrected to this case's 16 r²SCAN+rVV10 points, proposed the structures. From 6 unlike places it found 2 sites and traced 1 path between sites. Exchange with the surface's atoms isn't covered. Every energy here is DFT's, but which sites a saddle joins, and the stability of each point in other directions, rest on that corrected potential.", "left_out": "The energies have no zero-point or thermal part, and no spin–orbit coupling. The cell is neutral, and the surface has no defects but those named."}, "known_errors": ["Against 87 measured barriers on flat faces, mostly of metals, r²SCAN+rVV10's median error is 26% (0.08 eV), more often too high than too low, which misses our mark of 20%. Between cases that share an adatom or a substrate and differ by over 0.1 eV, it has the right order in 169 of 186 pairs, with a mean error of 47% of the mean difference. The measurements have errors too, and those of different laboratories sometimes differ severalfold. Only 9 of them aren't on metals (Ge(001), Si(001), TiO2(110), graphene), and there the median error is 31% (0.09 eV), or 26% in PBEsol.", "Against 26 measured adsorption energies of metal atoms, nearly all on metals, r²SCAN+rVV10's median error is 26% (0.53 eV; always guessing the measured median gives 15%), and it binds too strongly in 21. That misses our mark of 10%.", "A harder search from other starts, begun on another potential, was made for 19 random cases of this sort (4 slower ones, on the less symmetric faces above all, had not ended, and may do worse). It changed 1 of 18 barriers by over 0.03 eV (+0.12 eV), and 3 more had a value in only one of the searches. Rearranged structures are only met by chance, and it met one over 0.1 eV below the usual search's lowest in 4 of those cases. In one its lowest site was 0.1 eV (3%) lower.", "Thicker or wider slabs of this sort weren't tried with an adatom."], "meanings": "An adsorption energy is from the clean slab and the free atom, and is negative where the atom binds. A barrier for hopping is the highest saddle on the lowest route that was found from the adatom's lowest site to a copy of it, less that site's energy. A structure counts as rearranged, and not as a site, if an atom of the slab has left its place, or if the adatom lies over 2 Å below where it would touch the slab from above (by covalent radii).", "energies_eV": {"barrier for hopping, in the easiest direction": {"r²SCAN+rVV10": 0.072, "rev-vdW-DF2": 0.07, "RPBE": 0.087}, "adsorption energy": {"r²SCAN+rVV10": -2.892, "rev-vdW-DF2": -2.704, "RPBE": -2.127}}, "agreement_between_methods": ["The barrier for hopping spans 0.017 eV among these 3 methods, or 22% of their mean size.", "The adsorption energy spans 0.765 eV among these 3 methods, or 30% of their mean size.", "They agree on the sign of each energy that more than one of them gives."], "rates_per_second": {"about": "At 25, 100, 250 and 400 °C, for crossing one copy of that saddle from the site that its barrier counts from, by transition-state theory with no tunnelling or recrossing. Every method takes r²SCAN+rVV10's prefactors, which treat the adatom alone, on a held slab, as a quantum harmonic oscillator. The prefactors haven't been checked against measurements, and an error of 0.1 eV in a barrier changes a rate 49-fold at 25 °C and 5.6-fold at 400 °C.", "hopping, in the easiest direction": {"prefactor": "1.2e12, 1.2e12, 1.2e12, 1.2e12 (from vibrations of 0.9, 1.1 and 2.8 THz at the site, and 0.7 and 3.1 THz across the saddle)", "note": "The barrier is under 3 kT from 25 °C in r²SCAN+rVV10 and rev-vdW-DF2, and from 100 °C in RPBE. The motion is then no longer by separate hops, and the rate is only a scale.", "r²SCAN+rVV10": "7.5e10, 1.3e11, 2.5e11, 3.6e11", "rev-vdW-DF2": "8.1e10, 1.4e11, 2.6e11, 3.7e11", "RPBE": "4.2e10, 8.2e10, 1.8e11, 2.7e11", "fastest_over_slowest": "1.9, 1.7, 1.5, 1.3"}}, "routes_in_r²SCAN+rVV10": {"barrier for hopping, in the easiest direction": "Routes of this height span the whole plane. On the corrected potential one of them has 2 moves, of 1.6 and 1.6 Å, and advances by (0.0, 3.2) Å."}, "sites_and_saddles_in_r²SCAN+rVV10": {"lowest site": {"nearest_neighbours_A": "2 Ta at 2.80", "height_over_the_clean_slab's_outermost_atom_A": 2.23, "most_displaced_atom_of_the_slab": "C, by 0.11 Å", "adatom's_Bader_charge_e": -0.52, "adatom's_Hirshfeld_moment_muB": 0.0, "change_in_the_work_function_eV": 0.49, "atoms_around_the_adatom_A": "Au 0.00 0.00 0.00; Ta 0.00 1.58 -2.32; Ta 0.00 -1.58 -2.32; C 1.62 0.00 -2.33; C -1.62 0.00 -2.33; C 1.58 -3.15 -2.22; C 1.58 3.15 -2.22; C -1.58 3.14 -2.22; C -1.58 -3.15 -2.22"}, "saddle of the hop": {"energy_over_the_lowest_site_eV": 0.072, "nearest_neighbours_A": "1 Ta at 2.61", "height_over_the_clean_slab's_outermost_atom_A": 2.42, "most_displaced_atom_of_the_slab": "Ta, by 0.14 Å", "adatom's_Bader_charge_e": -0.53, "adatom's_Hirshfeld_moment_muB": 0.0, "change_in_the_work_function_eV": 0.54, "adatom's_rough_share_of_the_motion_along_the_path": 0.97, "atoms_around_the_adatom_A": "Au 0.00 0.00 0.00; Ta 0.00 0.87 -2.46; C -1.60 -0.73 -2.49; C 1.61 -0.73 -2.49; Ta 0.00 -2.29 -2.56; C -1.58 2.44 -2.43; C 1.58 2.44 -2.43; Ta -3.15 0.86 -2.60; Ta 3.16 0.86 -2.60"}, "other site 1": {"energy_over_the_lowest_site_eV": 0.027, "nearest_neighbours_A": "1 Ta at 2.56", "height_over_the_clean_slab's_outermost_atom_A": 2.56, "most_displaced_atom_of_the_slab": "Ta, by 0.17 Å", "adatom's_Bader_charge_e": -0.53, "adatom's_Hirshfeld_moment_muB": 0.0, "change_in_the_work_function_eV": 0.52, "atoms_around_the_adatom_A": "Au 0.00 0.00 0.00; Ta 0.00 0.01 -2.56; C -1.58 -1.58 -2.59; C 1.59 -1.58 -2.59; C -1.58 1.59 -2.59; C 1.59 1.59 -2.59; Ta 0.00 -3.15 -2.73; Ta -3.15 0.01 -2.73; Ta 3.16 0.01 -2.73; Ta 0.00 3.16 -2.73"}}, "in_the_other_searches": {"RPBE": {"lowest site": {"nearest_neighbours_A": "1 Ta at 2.64", "size_of_the_adatom's_moment_muB": 0.0}, "saddle of the easiest hop": {"nearest_neighbours_A": "1 Ta at 2.73", "size_of_the_adatom's_moment_muB": 0.0}}}, "clean_surface": {"work_function_eV": {"r²SCAN+rVV10": 3.59, "rev-vdW-DF2": 3.88, "RPBE": 3.41}, "top_layer's_d_band_centre_from_the_Fermi_level_eV": {"r²SCAN+rVV10": {"Ta": 0.7}}}, "free_atom": {"moment_muB": {"r²SCAN+rVV10": 1.0, "rev-vdW-DF2": 1.0, "RPBE": 1.0}}, "run_times": ["r²SCAN+rVV10 relaxation of a clean slab (72 atoms): 499 s on 16 vCPUs (AMD EPYC).", "search for sites and paths on the learned potential PET-MAD-S v1.6.0 (73 atoms): 66 s on 8 vCPUs (AMD EPYC).", "r²SCAN+rVV10 single points that steer the search in the DFT code, 3 runs (73 atoms): 135 to 232 s each on 16 vCPUs (AMD EPYC, Intel Xeon).", "search for sites and paths on the learned potential PET-MAD-S v1.6.0, corrected to the DFT points so far, 5 runs (73 atoms): 73 to 143 s each on 8 vCPUs (AMD EPYC, Intel Xeon).", "r²SCAN+rVV10 points that settle a minimum, and its search for lower states, in the DFT code, 2 runs (73 atoms): 763 to 861 s each on 16 vCPUs (AMD EPYC, Intel Xeon).", "r²SCAN+rVV10 points that settle a saddle, and its search for lower states, in the DFT code (73 atoms): 1,678 s on 16 vCPUs (Intel Xeon).", "r²SCAN+rVV10 single point of a clean slab, with the search for lower states, in the DFT code (72 atoms): 606 s on 16 vCPUs (Intel Xeon).", "r²SCAN+rVV10 states of a free atom in the DFT code (1 atoms): 21 s on 8 vCPUs (AMD EPYC).", "r²SCAN+rVV10 single points for the adatom's vibrations in the DFT code, 2 runs (73 atoms): 820 to 944 s each on 16 vCPUs (AMD EPYC 9755, Intel Xeon).", "rev-vdW-DF2 relaxation of a clean slab, 2 runs (72 atoms): 44 to 298 s each on 16 vCPUs (AMD EPYC).", "rev-vdW-DF2 single point of a clean slab, with the search for lower states, in the DFT code (72 atoms): 289 s on 16 vCPUs (AMD EPYC).", "rev-vdW-DF2 states of a free atom in the DFT code (1 atoms): 17 s on 8 vCPUs (AMD EPYC).", "rev-vdW-DF2 points that settle a minimum, and its search for lower states, in the DFT code, 2 runs (73 atoms): 418 to 694 s each on 16 vCPUs (Intel Xeon).", "rev-vdW-DF2 points that settle a saddle, and its search for lower states, in the DFT code (73 atoms): 395 s on 16 vCPUs (AMD EPYC).", "RPBE relaxation of a clean slab, 2 runs (72 atoms): 25 to 300 s each on 16 vCPUs (AMD EPYC).", "RPBE single point of a clean slab, with the search for lower states, in the DFT code (72 atoms): 260 s on 16 vCPUs (AMD EPYC).", "RPBE states of a free atom in the DFT code (1 atoms): 9 s on 8 vCPUs (AMD EPYC).", "RPBE points that settle a minimum, and its search for lower states, in the DFT code, 2 runs (73 atoms): 444 to 1,048 s each on 16 vCPUs (Intel Xeon).", "RPBE points that settle a saddle, and its search for lower states, in the DFT code (73 atoms): 462 s on 16 vCPUs (AMD EPYC).", "RPBE single points that steer the search in the DFT code (73 atoms): 281 s on 16 vCPUs (AMD EPYC 9755)."]}